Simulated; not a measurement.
{"formula": "YPt3Ga6", "space_group": "P2_1/m", "property": "Bader charges", "method": {"name": "r²SCAN, with Bader's analysis of the density", "program": "our DFT code", "known_error": "In our tests on over 100 crystals, our DFT code's and VASP's mean charges of an element differed by 0.01 e in the median, and by about 0.3 e at most, in perchlorates, where our DFT code's match a calculation with all the electrons."}, "notes": ["Sites are numbered by element in the order of the structure's list, and are given only where an element's atoms differ by 0.05 e or more.", "A Bader charge is not an oxidation state: in a salt it's usually smaller, and in an alloy it also counts how the atoms share the space.", "Our own script averages the atoms' charges, and gives any maximum of the density on a bond between two like atoms of a non-metal or metalloid to those atoms.", "Electrons between the atoms, as in an electride, count as an atom's unless the density has a maximum there.", "The values leave out spin–orbit coupling."], "caution": "The crystal's structure or ground state is in some doubt; see the notes after the results.", "structure": {"cell": {"a": 8.676, "b": 4.255, "c": 9.493, "beta": 94.04}, "sites": [["Y", "2e", 0.0541, 0.25, 0.297], ["Pt", "2e", 0.1712, 0.25, 0.8861], ["Pt", "2e", 0.3924, 0.25, 0.1558], ["Pt", "2e", 0.7284, 0.25, 0.4888], ["Ga", "2e", 0.1697, 0.25, 0.6143], ["Ga", "2e", 0.4277, 0.25, 0.4294], ["Ga", "2e", 0.4638, 0.25, 0.904], ["Ga", "2e", 0.7104, 0.25, 0.7486], ["Ga", "2e", 0.6904, 0.25, 0.2199], ["Ga", "2e", 0.8953, 0.25, 0.9707]], "relaxed_in": "r²SCAN", "starting_structure": "a calculated one from the Alexandria database"}, "values": {"mean_charges_e": {"Y": 1.74, "Pt": -1.4, "Ga": 0.41}, "charges_of_unlike_sites_e": {"Pt1": -1.4, "Pt2": -1.3, "Pt3": -1.5, "Ga1": 0.13, "Ga2": 0.62, "Ga3": 0.63, "Ga4": 0.16, "Ga5": 0.58, "Ga6": 0.34}, "mean_basin_volumes_Å3": {"Y": 16.0, "Pt": 23.5, "Ga": 14.7}}, "ground_state": {"method": "r²SCAN", "program": "our DFT code", "energy_above_hull_meV_per_atom": 61, "magnetic_order": "none"}, "notes_on_the_results": {"notes": ["The remaining notes are on the crystal's structure and ground state.", "The crystal's relaxation moved far from the starting structure."]}, "run_times": {"this_property": ["Our DFT code, r²SCAN single point with Bader charges (20 atoms, 256 k-points): 39 s on 16 vCPUs (Intel Xeon)."]}}